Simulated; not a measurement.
{"formula": "C17H16O3S", "space_group": "P-1", "property": "relaxed structure and formation energy", "method": {"name": "r²SCAN+rVV10", "program": "dft", "known_error": "On molecular and organic crystals with hydrogen in our tests, none with a Hubbard U, it put 14 formation energies 0.1 eV per atom below their measured enthalpies, and made volumes 5% too small, on average. Its competing phases and elements may have used any of our builds. Put on one zero, their energies agreed within 0.13 meV per atom in nine of ten, but about one magnetic run in fifty ended in another state."}, "notes": ["The hull is built from a list of measured and predicted phases of these elements, in the same method. Most of those were relaxed by a learned potential and then loosely by DFT, which in a few left the potential's cell as it was.", "The formation energy leaves out zero-point energy, which matters with so much hydrogen.", "The cohesive energy is relative to free atoms, and not to free molecules.", "An organic compound can lie far above the hull and still keep, since its bonds change only over high barriers.", "The groups are judged by their atoms' distances, and leave out bonds to metals.", "A label such as C1 counts that element's sites, in the structure's order.", "The formation energy is relative to graphite, H₂ molecules, O₂ molecules and orthorhombic S₈.", "Our list of phases has no other structure of this formula, so none was compared.", "In a crystal of molecules, the gap in r²SCAN+rVV10 was typically 35 to 45% narrower than by G₀W₀ in our tests."], "values": {"formation_energy_eV_per_atom": -0.16, "energy_above_hull_meV_per_atom": 186, "cohesive_energy_eV_per_atom": 5.03, "band_gap_eV": 3.17, "gap_is_direct": true, "least_direct_gap_eV": 3.17, "density_g_per_cm3": 1.48, "volume_Å3_per_atom": 9.12, "magnetic_order": "none", "covalent_groups_of_non_metals_per_formula_unit": {"C17H16O3S": 1}, "dimensions_of_bonding": 0, "is_polar": false, "nearest_neighbours_Å": {"C–H": 1.08, "C–O": 1.36, "C–C": 1.37, "O–S": 1.44}, "neighbours": {"C1, C9 and C15": "3 H at 1.09 to 1.10 Å and 1 C at 1.47 to 1.50 Å", "C2, C12 and C13": "3 C at 1.39 to 1.50 Å", "C3, C4, C5, C6, C8, C11 and C16": "1 H at 1.08 Å and 2 C at 1.38 to 1.41 Å (C–C–C 116 to 122°)", "C7 and C10": "1 O at 1.36 to 1.37 Å and 2 C at 1.37 to 1.47 Å", "C14 and C17": "2 C at 1.37 to 1.44 Å (107 to 121° apart) and 1 S at 1.73 to 1.77 Å", "H1, H2, H3, H4, H5, H6, H7, H8, H9, H10, H11, H12, H13, H14, H15 and H16": "1 C at 1.08 to 1.10 Å", "O1": "2 C at 1.36 and 1.37 Å (107° apart)", "O2 and O3": "1 S at 1.44 to 1.45 Å", "S": "2 O at 1.44 and 1.45 Å (119° apart) and 2 C at 1.73 and 1.77 Å"}, "lowest_mixture_of_other_formulas": [{"formula": "C", "share_of_atoms": 0.392}, {"formula": "CH4", "space_group": "I-43m", "share_of_atoms": 0.338, "formation_energy_eV_per_atom": -0.258, "structure_is_from": "the Materials Project"}, {"formula": "H2O", "space_group": "R-3", "share_of_atoms": 0.243, "formation_energy_eV_per_atom": -1.067, "structure_is_from": "the Materials Project"}, {"formula": "S", "share_of_atoms": 0.027}], "energy_above_that_mixture_meV_per_atom": 186}, "structure": {"cell": {"a": 7.194, "b": 9.966, "c": 10.977, "alpha": 115.43, "beta": 88.75, "gamma": 106.92}, "sites": [["C", "2i", 0.082, 0.2494, 0.2097], ["C", "2i", 0.0554, 0.6574, 0.77], ["C", "2i", 0.0911, 0.6109, 0.8685], ["C", "2i", 0.1377, 0.8188, 0.3863], ["C", "2i", 0.156, 0.6193, 0.6559], ["C", "2i", 0.19, 0.8309, 0.268], ["C", "2i", 0.2043, 0.9542, 0.5059], ["C", "2i", 0.228, 0.5342, 0.8571], ["C", "2i", 0.2489, 0.1621, 0.8678], ["C", "2i", 0.269, 0.1197, 0.7233], ["C", "2i", 0.2895, 0.5382, 0.6405], ["C", "2i", 0.3034, 0.9725, 0.2688], ["C", "2i", 0.3206, 0.0968, 0.5119], ["C", "2i", 0.327, 0.4986, 0.7423], ["C", "2i", 0.352, 0.9796, 0.1374], ["C", "2i", 0.3704, 0.1062, 0.3916], ["C", "2i", 0.3621, 0.2019, 0.6548], ["H", "2i", -0.0061, 0.8742, 0.8559], ["H", "2i", 0.0104, 0.6369, 0.956], ["H", "2i", 0.0532, 0.7084, 0.3845], ["H", "2i", 0.1362, 0.2574, 0.3053], ["H", "2i", 0.0974, 0.1576, 0.8855], ["H", "2i", 0.1307, 0.6532, 0.5777], ["H", "2i", 0.1462, 0.726, 0.1724], ["H", "2i", 0.2061, 0.2873, 0.1605], ["H", "2i", 0.228, 0.9858, 0.0861], ["H", "2i", 0.2607, 0.5049, 0.9368], ["H", "2i", 0.2827, 0.0786, 0.8962], ["H", "2i", 0.3458, 0.2792, 0.932], ["H", "2i", 0.3645, 0.5083, 0.5507], ["H", "2i", 0.3862, 0.8753, 0.0667], ["H", "2i", 0.4622, 0.2149, 0.3938], ["H", "2i", 0.4756, 0.0828, 0.1545], ["O", "2i", 0.1731, 0.969, 0.6344], ["O", "2i", 0.3786, 0.5806, 0.3761], ["O", "2i", 0.4116, 0.5543, 0.1407], ["S", "2i", 0.4992, 0.3982, 0.7244]], "relaxed_in": "r²SCAN+rVV10", "before_relaxation": {"source": "a measured one from the Crystallography Open Database", "space_group": "P-1", "cell": {"a": 7.348, "b": 10.229, "c": 11.062, "alpha": 114.13, "beta": 91.06, "gamma": 106.62}, "sites": [["C", "2i", 0.0609, 0.2568, 0.2168], ["C", "2i", 0.0733, 0.6521, 0.7654], ["C", "2i", 0.1089, 0.6045, 0.8616], ["C", "2i", 0.1469, 0.8328, 0.3942], ["C", "2i", 0.1666, 0.6156, 0.6544], ["C", "2i", 0.1922, 0.8442, 0.2783], ["C", "2i", 0.2123, 0.9641, 0.5111], ["C", "2i", 0.2384, 0.5273, 0.8509], ["C", "2i", 0.2632, 0.1672, 0.8679], ["C", "2i", 0.2791, 0.1265, 0.7249], ["C", "2i", 0.2935, 0.535, 0.6395], ["C", "2i", 0.2983, 0.9818, 0.2769], ["C", "2i", 0.3209, 0.1026, 0.5157], ["C", "2i", 0.331, 0.493, 0.7392], ["C", "2i", 0.3397, 0.9892, 0.1469], ["C", "2i", 0.3643, 0.1117, 0.397], ["C", "2i", 0.3637, 0.2058, 0.6566], ["H", "2i", 0.0097, 0.8505, 0.8384], ["H", "2i", 0.0424, 0.6255, 0.9366], ["H", "2i", 0.0743, 0.7393, 0.3937], ["H", "2i", 0.1135, 0.2702, 0.3047], ["H", "2i", 0.1315, 0.1656, 0.8822], ["H", "2i", 0.143, 0.6465, 0.5872], ["H", "2i", 0.1502, 0.7557, 0.1957], ["H", "2i", 0.1661, 0.2911, 0.1726], ["H", "2i", 0.2278, 0.997, 0.104], ["H", "2i", 0.2639, 0.498, 0.9189], ["H", "2i", 0.2948, 0.0941, 0.8933], ["H", "2i", 0.3527, 0.2688, 0.923], ["H", "2i", 0.3543, 0.5089, 0.562], ["H", "2i", 0.3668, 0.8975, 0.0874], ["H", "2i", 0.4378, 0.2052, 0.3979], ["H", "2i", 0.4514, 0.0781, 0.1645], ["O", "2i", 0.1861, 0.9786, 0.6383], ["O", "2i", 0.3865, 0.5836, 0.3743], ["O", "2i", 0.4087, 0.5592, 0.1433], ["S", "2i", 0.4987, 0.3957, 0.7239]]}}, "measured": ["Measured at 173 K: a = 7.348 Å, b = 10.229 Å, c = 11.062 Å, α = 114.13°, β = 91.06° and γ = 106.62° (Choi et al., Acta Crystallographica E, 2013; COD 2237907). The relaxed volume is 6.0% smaller. In the measured cell, the relaxed fractional coordinates put every atom but H within 0.20 Å of its measured place, and every H within 0.34 Å. A measured place of H is often rough, above all where it was found with X-rays, which hardly see H and put it too near the atom that it is bonded to."], "notes_on_the_results": {"notes": ["DFT reaches this structure both by itself and after a learned potential has taken the relaxation's first steps. No distortion of lower symmetry was looked for, except any that an order of spins or orbitals brings, so the crystal may be unstable against one.", "Its volume ends 6% smaller than in the measured structure from which it began. The calculation leaves out thermal and zero-point expansion.", "The strongest bonds, judged by their lengths, form separate C₁₇H₁₆O₃S groups, and the shortest contact between those is H–H at 2.24 Å. Between atoms other than H it is C–O at 3.11 Å.", "No moments survive from a start with parallel spins.", "The band gap is direct, at a point near k = (0.02, −0.3, 0.08). The valence bands are as high at the zone-boundary point k = (0, 0.5, 0), to within 0.01 eV. The conduction bands are as low at the zone-boundary point k = (0, 0.5, −0.5), to within 0.01 eV. Here k is in the reciprocal axes of the conventional cell."]}, "run_times": {"relaxation_and_ground_state": ["The learned potential PET-MAD, first guess at the structure, which DFT may not use (74 atoms): 56 s on 4 vCPUs (AMD EPYC).", "r²SCAN+rVV10 single point, 2 runs (74 atoms, 18 k-points, spin-polarised): 13 to 23 s each on 16 vCPUs.", "r²SCAN+rVV10 relaxation, 4 runs (74 atoms): from 19 s (12 k-points, 11 steps) to 95 s (24 k-points, 12 steps) on 16 vCPUs, summing to 3.8 min.", "r²SCAN+rVV10 single point with band energies, 2 runs (74 atoms, 24 k-points): 14 s (bands at 36 k-points) and 76 s (bands at 77 k-points) on 16 vCPUs.", "Together these used 98 vCPU-minutes."]}}